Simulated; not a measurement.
{"formula": "LiAuThTe3", "space_group": "Cmcm", "property": "effective masses", "method": {"name": "r²SCAN+rVV10 without spin–orbit coupling or phonons, as the bare bands' conductivity masses, averaged over each edge's carriers at 300 K", "program": "The DFT code and BoltzTraP2 26.3.1", "known_error": "We have no test on the bands of thorium, whose masses depend strongly on the functional."}, "notes": ["The layers lie in the ac plane.", "A carrier's mass is the harmonic mean over directions.", "The distance to the next band is the least at one k-point, among the states within 0.1 eV of the edge.", "Values are capped at 50 mₑ. A heavier mass is only rough, and the interpolation's noise can make it far too light.", "In reality an actinide's 5f bands are much changed by spin–orbit coupling and by correlation, which are left out, so the figures for any edge that is made of them are only a rough guide.", "Coordinates of k are in the reciprocal axes of the conventional cell.", "The remaining notes are on the crystal's structure and ground state.", "Without spin–orbit coupling, a narrow gap in r²SCAN+rVV10 of a compound of Sb, Te, Hg or Tl can be too wide as well as too narrow."], "caution": "Some of these results are doubtful; see the notes after them.", "values": {"electron_mass_mₑ": 0.89, "electron_masses_by_direction_mₑ": {"along a": 0.47, "along b": 1.5, "along c": 1.8}, "electron_mass_within_layers_mₑ": 0.75, "electron_density_of_states_mass_mₑ": 1.2, "effective_density_of_conduction_states_at_300_K_per_cm3": 3.2e+19, "conduction_bottom_at": "Γ", "distance_to_the_next_conduction_band_eV": 0.0, "hole_mass_mₑ": 0.53, "hole_masses_by_direction_mₑ": {"along a": 0.22, "along c": 0.98, "along b": "over 50"}, "hole_mass_within_layers_mₑ": 0.35, "hole_density_of_states_mass_mₑ": 1.8, "effective_density_of_valence_states_at_300_K_per_cm3": 6.1e+19, "valence_top_at": "near k = (0, 0.54, 0)", "distance_to_the_next_valence_band_eV": 0.28}, "structure": {"cell": {"a": 4.275, "b": 14.851, "c": 11.358}, "sites": [["Li", "4c", 0, 0.1697, 0.25], ["Au", "4c", 0, 0.5259, 0.25], ["Th", "4a", 0, 0, 0], ["Te", "4c", 0, 0.9058, 0.25], ["Te", "8f", 0, 0.3526, 0.565]], "relaxed_in": "r²SCAN+rVV10", "starting_structure": "a calculated one from the Open Quantum Materials Database"}, "ground_state": {"method": "r²SCAN+rVV10", "program": "dft", "energy_above_hull_meV_per_atom": 39, "magnetic_order": "none"}, "notes_on_the_results": {"notes": ["The valence band comes within 0.02 eV of its top at Γ too.", "Holes, whose edge lies at a point near k = (0, 0.54, 0): 0.22 mₑ along a, 0.98 along c and 130 along b, with a harmonic mean of 0.53. Within the layers the mass runs from 0.22 mₑ along a to 0.98 along c, with a harmonic mean of 0.35. Their band comes within 0.02 eV of that edge at Γ, where the gap counts as direct. Their density-of-states mass, with all bands and valleys, is 1.80 mₑ. At the edge's own wavevector, the next band lies 0.49 eV lower. Among the states within 0.1 eV of the edge, that vertical distance falls to about 0.28 eV.", "HSE06 puts the conduction bottom at zone-boundary point k = (0, 1, 0), so the electrons' masses may differ from these.", "HSE06 puts the valence top at zone-boundary point k = (0, 1, 0), so the holes' masses may differ from these."]}, "run_times": {"this_property": ["r²SCAN+rVV10 single point with band energies, 6 runs (12 atoms, 80 k-points): from 6 s (bands at 38 k-points) to 35 s (bands at 320 k-points) on 16 vCPUs, summing to 1.8 min.", "r²SCAN+rVV10 single point with band energies (12 atoms, 80 k-points, bands at 1 k-point): 20 s on 4 vCPUs (Intel Xeon).", "BoltzTraP2, band interpolation and Boltzmann transport (12 atoms, 5 bands, 388 irreducible k-points): 15 s on 4 vCPUs (AMD EPYC).", "Together these used 31 vCPU-minutes."]}}